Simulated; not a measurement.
{"formula": "SnSe", "space_group": "Cmcm", "property": "point defect", "of": {"defect": "Sn vacancy"}, "method": {"name": "HSE06 supercell at one k-point, with the atoms held where r²SCAN+rVV10 left them after a search in PBEsol, and corrected for its size", "program": "VASP 6.6.1, with our DFT code for the band gap and the permittivities, and pydefect 0.10.1 for the correction", "known_error": "This sort of defect wasn't checked systematically, but donors' levels deeper than 0.1 eV were 0.3 eV from measured ones on average, and anion vacancies' 0.5 eV."}, "notes": ["At a charge of 0 or above, the vacancy's holes can bond the anions around it in many ways. So further starting structures brought those anions together, or moved one towards the empty site. The most promising new structures, if any, were also relaxed in r²SCAN+rVV10, and count where it finds them clearly lower. A still lower one isn't ruled out.", "A shallow level's depth isn't the hybrid's own, since the model takes its mass and permittivity from the study in r²SCAN.", "The remaining notes are on the crystal's structure and ground state.", "A real form can lie above another if it is made at high pressure or temperature. DFT can also misrank two forms, as r²SCAN puts rutile above anatase, and hcp Co above bcc."], "caution": "Some of these results are doubtful; see the notes after them.", "structure": {"cell": {"a": 4.249, "b": 11.787, "c": 4.224}, "sites": [["Sn", "4c", 0, 0.1252, 0.25], ["Se", "4c", 0, 0.3547, 0.25]], "relaxed_in": "r²SCAN+rVV10", "starting_structure": "a calculated one from the Materials Project"}, "values": {"host_band_gap_eV": 0.48, "stable_charges": [0, -1, -2], "transition_levels": [{"charges": "0/-1", "above_valence_band_eV": 0.0, "below_conduction_band_eV": 0.48, "kind": "shallow acceptor"}, {"charges": "-1/-2", "above_valence_band_eV": 0.0, "below_conduction_band_eV": 0.48, "kind": "shallow acceptor"}]}, "ground_state": {"method": "r²SCAN+rVV10", "program": "our DFT code", "energy_above_hull_meV_per_atom": 20, "magnetic_order": "none"}, "notes_on_the_results": {"notes": ["By its imaginary polar vibration the perfect crystal would distort at 0 K, and these numbers are for the undistorted form.", "Charges from +2 to −2 were calculated, in a supercell of 48 atoms whose images lie 11.8 Å apart. There, at one mean-value k-point, away from Γ, VASP relaxed 27 defect structures with PBEsol, and then, with r²SCAN+rVV10, the best at each charge that the defect held. A relaxation stops, often at its first step in the second functional, once it is predicted to gain under 4 meV more in the first or 8 meV in the second, and that gain is counted. One that runs out of steps may have up to 50 meV left. The size correction (after Kumagai and Oba) uses a static permittivity taken as 21 to over 200 by axis. In our DFT code's perturbation theory with r²SCAN a polar vibration is imaginary, at 68i cm⁻¹, so the crystal has no static permittivity of its own, and that vibration is taken as real and very soft.", "VASP then ran HSE06 on two of the defect's structures and on the perfect cell, with the atoms held. Those are the states that were stable in r²SCAN or might become so, and the hybrid hasn't tested any other charge. The valence-band top is the perfect cell's highest level, moved by r²SCAN's step from its k-point to the true top, and the gap of 0.5 eV is HSE06's by our DFT code. These values leave out spin–orbit coupling, which narrows the ground state's gap by 0.03 eV.", "As the Fermi level rises through the gap, the defect's charge goes from 0 to −1, then −2. (0/−1) is shallow: no deeper state of its hole was found, and a hydrogen-like model with a calculated band mass of 0.13 free-electron masses binds it by under 0.01 eV. (−1/−2) is shallow: no deeper state of its hole was found, and a hydrogen-like model with a calculated band mass of 0.13 free-electron masses binds it by under 0.01 eV. No positive state was found to be stable in the gap.", "Counting from the valence-band top, the study from r²SCAN+rVV10's energies, in the same gap, has (0/−1) shallow, under 0.01 eV from the valence-band top by a hydrogen-like model; (−1/−2) shallow, under 0.01 eV from the valence-band top by a hydrogen-like model.", "At a charge of −2, its 5 nearest Se (at first 2.70 to 3.01 Å away) move about 0.05 Å outwards.", "In HSE06 some of the charge is in a band at a charge of −1, so that state is left out.", "These further numbers aren't settled. A state at a charge of −1 isn't counted, since some of the charge is in a band. If it is counted, then by HSE06's own states, at −1 and −2, (−1/−2) lies 0.21 eV inside the valence band. The energy of so spread a hole depends on the cell. At its one k-point, the perfect crystal's highest filled level lies 0.39 eV below the valence-band top, and the hole gains up to 0.10 eV by exchange with itself.", "The remaining notes are on the crystal's structure and ground state.", "The crystal lies 20 meV per atom above another structure of this formula, one from the Materials Project in space group Pnma.", "In r²SCAN+rVV10, a gap as narrow as this crystal's is often half the real one, or less."]}, "run_times": {"this_property": ["Our DFT code, r²SCAN single point, 2 runs (4 atoms): 4 s (120 k-points) and 7 s (420 k-points) on 4 vCPUs (AMD EPYC).", "Our DFT code, r²SCAN single point with band energies, 4 runs (4 atoms): from 5 s (192 k-points, bands at 4 k-points) to 12 s (216 k-points, bands at 203 k-points) on 4 vCPUs (AMD EPYC), summing to 30 s.", "Our DFT code, HSE06 single point with band energies (4 atoms, 189 k-points, bands at 10 k-points): 87 s on 16 vCPUs (AMD EPYC).", "Our DFT code, r²SCAN DFPT Γ-point phonons, permittivity and Born charges with their ground state (4 atoms, 420 k-points, 990-point k-mesh for the density and further k-points of its own for the field's response): 77 s on 16 vCPUs (AMD EPYC).", "pydefect, finite-size charge corrections, 21 runs: 2 to 4 s each on 4 vCPUs, summing to 62 s.", "Its runs, timed or not, include those on the perfect crystal, and the semilocal search for the defect's structures."]}}